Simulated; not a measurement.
{"property": "formation energy and charge levels of a defect in a 2D semiconductor or insulator", "host": "monolayer HfS₂ (1T)", "formula": "HfS2", "defect": "an interstitial of Cr inside the layer", "symbol": "Cr_i", "series": ["Interstitials in monolayer HfS₂, with what is put in changing", "Monolayers with Cr as an interstitial, with the host changing"], "method": "Plane-wave PAW DFT in our DFT code, on a free-standing monolayer that repeats only in its plane, with no symmetry and no vibrations. r²SCAN+rVV10 made 92 rough relaxations in a cell of 36 sites at one k-point, from different sites, remade bonds, random moves and net spins, and from the lowest neutral shapes among 120 relaxations in a learned potential. The search had no starts from the learned potential PET-MAD. In 3,051 other cases its starts gave a neutral form over 0.1 eV (4% of a typical gap) below the other first starts' in 1.0%, and such a form of another defect in 2.4%. That test covered only neutral states. r²SCAN+rVV10 relaxed the lowest few at each charge in the main cell of 108 sites at Γ, and HSE06, which has no dispersion here, relaxed the lowest few of those, and each charge's shape at the next. r²SCAN+rVV10 also tried HSE06's lowest. rev-vdW-DF2 relaxed only r²SCAN+rVV10's lowest, or failing that HSE06's. Each of these three functionals has its own lattice, which is held. Forces were brought under 0.025 eV/Å. The charges from −2 to +2 were tried. The screened hybrid is a single point on HSE06's structure. It is r²SCAN with a share of exact exchange that follows the sheet's calculated screening, from 10% at short range to 100% at long range. Spin–orbit coupling is only in the values that name it, which are single points with any moment along the normal. Each listed charge's lowest state in the main cell was tested by our DFT code's search for lower electronic states. A charged cell is corrected to a lone defect by our own form of the dielectric-slab correction (after Komsa and others, Phys. Rev. X 4, 031044), with r²SCAN+rVV10's static polarisabilities and the far atoms' potentials. The large cell has 192 sites.", "lab_check_and_known_error": "This kind missed its lab check for levels, sites and ionisation energies, and passed it for the type of doping. The levels were measured by tunnelling in Mo and W dichalcogenides on substrates, while these sheets are free, and are themselves uncertain by 0.1 to 0.35 eV. With spin–orbit shifts added, HSE06's one-electron levels missed 21 measured depths by 0.30 eV on average (14% of the gap, against a mark of 10%), mostly by being shallower, and ordered 87% of clearly different pairs rightly. Its charge transition levels missed 12 by 0.29 eV (15%), the screened hybrid's by 0.27 (14%), and both ordered only 55% rightly. HSE06 had the measured type of doping in 24 of 26 cases, and the site, shape or spin in 10 of 14, some of them measured on thicker crystals, and two hosts' ionisation energies missed by 3% on average. Before doubtful measurements were set aside those were 25 of 29, 10 of 15 and, for three hosts, 6%. No formation energy was checked against a measurement. In r²SCAN+rVV10, and mostly in Mo and W dichalcogenides, a cell about twice as large moved formation energies and levels by 0.02 eV on average (under 1% of the mean energy or gap), though a shallow carrier's can move by 0.2. In that functional VASP repeated 49 formation energies to 0.02 eV on average (0.7% of their mean size), and 99 levels to under 0.01 eV (0.3% of the gap). In 59 cases from across this kind, a search with three times the starts found an HSE06 state that was over 0.1 eV lower (4% of a typical gap) at 10 of 195 charges, by up to 0.85 eV, though at none in a Mo or W dichalcogenide.", "definitions": "A defect counts as named while its guests stay near their sites and no other atom leaves its own by most of a bond. Other defects of the same atoms, such as swaps, weren't searched in full. Charge transition levels are thermodynamic, between the lowest shapes and spins found at each charge, and include the weakly screened energy of charging a sheet in vacuum. Of the band gaps, only the screened hybrid's and G₀W₀'s have that energy too, so a level just beyond another method's edge (a negative depth) can be inside a free sheet's gap. The screened hybrid's depths can be a few tenths of an eV too large, as its gap is mostly wider than G₀W₀'s and lacks spin–orbit coupling. A substrate or a dielectric would narrow the gap, and make donors and acceptors shallower. A carrier spreads over the cell if its mean weight on the outer half of the atoms is over 60% of that on all. A charge that is only such a carrier isn't counted, and a method that doesn't hold a charge has no value for its levels. A defect that is positive at mid-gap acts as a donor, and one that is negative as an acceptor, while a neutral one may still be a deep trap. There two charges are given where a level lies within 0.1 eV, and a neutral defect's spread carrier counts as given up. The screening length is 2π times the in-plane polarisability. One-electron levels are Kohn–Sham eigenvalues above that method's valence band, aligned by the far atoms with no charge correction. They're among the ten bands on either side of the last filled one, less those that spread over the cell. Without spin or spin–orbit coupling each holds two electrons. HSE06's solid reservoirs have r²SCAN+rVV10's cells, which are scaled to its own minimum unless they hold layers, chains or molecules. In a limit that is rich in one of the host's elements, the monolayer sets the other's, and no further compound is considered. A method in which the monolayer is unstable against its elements has no such limits. Heights count from the bent sheet, and nearest atoms are in Å from the defect's middle, with z along the normal. Moments are Hirshfeld's. A small v is a vacancy.", "notes": ["The functionals differ over magnetic metals, and HSE06 suits them least, so formation energies from metallic Cr are less sure, though the levels don't rest on that. In HSE06, r²SCAN+rVV10 and rev-vdW-DF2 that metal has 3.2, 2.4 and 0.7 μB, and a cohesion of 2.8, 3.7 and 4.3 eV an atom.", "In HSE06 and r²SCAN+rVV10 neutral Cr_i is metastable, since the same atoms are lower as another defect, which is described at the end. No barrier between them was calculated, and no other neutral value is of that form.", "Cr_i(0) has a spin that may depend on the cell and its k-point, since carriers spread over the cell.", "Cr_i(0) has opposed moments in HSE06, which favours them, so it may be a broken-symmetry stand-in for the true spin state. Its largest moment is 3.2 μB there, and 2.8 in r²SCAN+rVV10.", "Cr_i(0) ended with other moments in r²SCAN+rVV10 with spin–orbit coupling than it started with.", "At the charge -1, HSE06 didn't hold a further electron at the defect.", "In HSE06 the level to the charge -2 lies well inside the conduction band, and isn't listed."], "host_values": {"lattice_constants_Å": {"HSE06": [3.649], "r²SCAN+rVV10": [3.633], "rev-vdW-DF2": [3.629]}, "bonds_in_HSE06_Å": {"Hf–S": [2.55]}, "band_gap_eV": {"HSE06": 2.18, "screened hybrid": 3.05, "r²SCAN+rVV10": 1.63, "rev-vdW-DF2": 1.22, "r²SCAN+rVV10 with spin–orbit coupling": 1.56, "G₀W₀ from r²SCAN, on HSE06's structure": 3.04}, "valence_band_from_the_vacuum_eV": {"HSE06": -7.06, "screened hybrid": -7.5, "r²SCAN+rVV10": -6.71, "rev-vdW-DF2": -6.52, "r²SCAN+rVV10 with spin–orbit coupling": -6.64}, "static_screening_length_in_r²SCAN+rVV10_Å": 101.8, "carriers_trapped_by_the_perfect_sheet": {"about": "In the same cells and methods, the sheet with no defect was searched for a pair of holes or of electrons that traps itself, from joined atoms and broken bonds, and in HSE06 for a single carrier, from a few distortions. A positive depth means that they are lower trapped than in the band, and a negative one that the state is metastable. No barrier to trapping was calculated, and none of this was checked against a measurement.", "states": [{"carriers": "two holes", "structure_in_HSE06": "Of the host's atoms, these have drawn together: S–S from 3.65 to 2.09 Å. Of the host's atoms, these have drawn apart: Hf–S from 2.55 to 3.66 Å (×2). The sheet bends by 0.2 Å across the cell.", "transition": "(+2/0)", "above_the_valence_band_eV": {"HSE06": -0.27, "screened hybrid": 0.06, "r²SCAN+rVV10": -0.7}}]}, "formation_energy_eV_per_formula_unit": {"HSE06": -5.32, "r²SCAN+rVV10": -5.21, "rev-vdW-DF2": -4.72}}, "formation_energy_when_neutral_eV": {"caution": "Some of these results are doubtful; see the notes after them.", "from bcc Cr": {"HSE06": 2.78, "r²SCAN+rVV10": 2.9, "rev-vdW-DF2": 2.85, "r²SCAN+rVV10 in the large cell": 2.96}, "notes_on_the_results": {"caution": ["A carrier spreads over the cell, so this value depends on the cell's size. In r²SCAN+rVV10 it moves by +0.14 eV from Γ to the zone's boundary. At the charge 0 the same atoms were 1.8 eV lower as another defect, in HSE06, which isn't counted."]}}, "energy_released_as_the_free_neutral_atom_joins_the_sheet_eV": {"HSE06": 0.02, "r²SCAN+rVV10": 0.84, "rev-vdW-DF2": 1.49, "r²SCAN+rVV10 in the large cell": 0.78}, "charge_with_the_Fermi_level_at_mid_gap": {"HSE06": "+2 or +1", "screened hybrid": "+2 or +1", "r²SCAN+rVV10": "+1", "rev-vdW-DF2": "+1"}, "charges_stable_within_the_gap": {"HSE06": [2, 1, 0], "screened hybrid": [2, 1, 0]}, "charge_transition_levels": [{"transition": "(+2/+1)", "caution": "Some of these results are doubtful; see the notes after them.", "from_the_vacuum_eV": {"HSE06": -5.88, "screened hybrid": -5.98, "r²SCAN+rVV10": -6.11, "rev-vdW-DF2": -6.4, "r²SCAN+rVV10 with spin–orbit coupling": -6.1, "r²SCAN+rVV10 in the large cell": -6.11}, "above_the_valence_band_eV": {"HSE06": 1.18, "screened hybrid": 1.51, "r²SCAN+rVV10": 0.6, "rev-vdW-DF2": 0.12, "r²SCAN+rVV10 with spin–orbit coupling": 0.54, "r²SCAN+rVV10 in the large cell": 0.6}, "below_the_conduction_band_eV": {"HSE06": 1.0, "screened hybrid": 1.54, "r²SCAN+rVV10": 1.02, "rev-vdW-DF2": 1.1, "r²SCAN+rVV10 with spin–orbit coupling": 1.03, "r²SCAN+rVV10 in the large cell": 1.03}, "notes_on_the_results": {"caution": ["At the charge +2 the same atoms were 0.2 eV lower as another defect, in r²SCAN+rVV10's rough search, which isn't counted. At the charge +1 the same atoms were 1.4 eV lower as another defect, in r²SCAN+rVV10's rough search, which isn't counted."]}}, {"transition": "(+1/0)", "caution": "Some of these results are doubtful; see the notes after them.", "from_the_vacuum_eV": {"HSE06": -5.12, "screened hybrid": -5.09, "r²SCAN+rVV10": -5.29, "rev-vdW-DF2": -5.49, "r²SCAN+rVV10 with spin–orbit coupling": -5.28, "r²SCAN+rVV10 in the large cell": -5.27}, "above_the_valence_band_eV": {"HSE06": 1.94, "screened hybrid": 2.41, "r²SCAN+rVV10": 1.42, "rev-vdW-DF2": 1.03, "r²SCAN+rVV10 with spin–orbit coupling": 1.36, "r²SCAN+rVV10 in the large cell": 1.44}, "below_the_conduction_band_eV": {"HSE06": 0.24, "screened hybrid": 0.65, "r²SCAN+rVV10": 0.2, "rev-vdW-DF2": 0.2, "r²SCAN+rVV10 with spin–orbit coupling": 0.2, "r²SCAN+rVV10 in the large cell": 0.19}, "notes_on_the_results": {"caution": ["A carrier spreads over the cell, so this is a shallow, band-like level whose depth is mostly set by the cell's size, above all in the screened hybrid. In r²SCAN+rVV10 it moves by +0.05 eV from Γ to the zone's boundary. At the charge +1 the same atoms were 1.4 eV lower as another defect, in r²SCAN+rVV10's rough search, which isn't counted. At the charge 0 the same atoms were 1.8 eV lower as another defect, in HSE06, which isn't counted."]}}], "agreement_of_the_methods": "HSE06, r²SCAN+rVV10 and rev-vdW-DF2 agree on the sign of the formation energy from the elements, and span 0.12 eV, or 4% of the largest. HSE06, screened hybrid, r²SCAN+rVV10 and rev-vdW-DF2 agree on its charge at mid-gap, though a level lies close to there. From the vacuum, the 4 functionals' (+2/+1) levels span 0.52 eV, or 24% of HSE06's gap. From the vacuum, the 4 functionals' (+1/0) levels span 0.40 eV, or 18% of HSE06's gap.", "states": [{"charge": 2, "method": "HSE06", "net_spin_μB": 4, "structure": "One Hf lies 1.14 Å along the normal and 0.53 Å sideways from a site of Hf, with 4 S at 2.38 (×2) and 2.41 (×2) Å, 1 Cr at 2.98 Å and 4 Hf at 3.49 (×2) and 4.01 (×2) Å. From it, that site's other neighbours are 2 S at 4.05 Å. One Cr lies 1.45 Å along the normal and 0.75 Å sideways from a site of Hf, with 4 S at 2.31 (×2), 2.52 and 2.59 Å and 3 Hf at 2.98 and 3.36 (×2) Å. The sheet bends by 0.3 Å across the cell.", "largest_moments_μB": ["Cr 3.61", "Hf 0.09"], "Bader_charges_e": ["Hf +2.16", "Cr +1.21"], "one_electron_levels_in_the_gap_eV": {"HSE06": ["2.06: down, empty, 55% on Hf, 38% on S, 6% on Cr"], "r²SCAN+rVV10 with spin–orbit coupling": ["0.11: filled", "1.33: empty", "1.46: empty"]}, "charge_correction_eV": 2.02, "nearest_atoms": ["Hf 0.52 -0.30 -1.14", "Cr -0.59 0.34 1.55", "S 1.54 -0.89 0.96", "S -1.54 0.89 -0.80", "S 0.27 2.48 1.79", "S -2.01 -1.47 1.79", "S 2.17 1.29 -1.82", "S -0.03 -2.52 -1.82", "Hf -1.69 3.29 0.39", "Hf -3.69 -0.18 0.39", "S -3.50 2.02 1.70", "Hf 1.87 -3.37 -0.19", "Hf 3.86 0.07 -0.19", "S 3.62 -2.09 -1.54", "Hf 1.93 3.26 0.02", "Hf -1.86 -3.30 0.02"]}, {"charge": 1, "method": "HSE06", "net_spin_μB": 3, "structure": "One Hf lies 1.23 Å along the normal and 0.52 Å sideways from a site of Hf, with 4 S at 2.41 (×2), 2.45 and 2.50 Å, 1 Cr at 2.76 Å and 4 Hf at 3.47 (×2) and 3.99 (×2) Å. From it, that site's other neighbours are 2 S at 4.05 Å. One Cr lies 1.20 Å along the normal and 0.62 Å sideways from a site of Hf, with 4 S at 2.32 (×2), 2.43 and 2.49 Å and 3 Hf at 2.76 and 3.32 (×2) Å. The sheet bends by 0.3 Å across the cell.", "largest_moments_μB": ["Cr 3.24", "Hf -0.30"], "Bader_charges_e": ["Hf +1.95", "Cr +1.09"], "one_electron_levels_in_the_gap_eV": {"HSE06": ["0.08: up, filled, 60% on S, 33% on Cr, 7% on Hf", "1.30: down, filled, 51% on Hf, 27% on S, 22% on Cr"], "r²SCAN+rVV10 with spin–orbit coupling": ["0.28: filled", "0.52: filled", "0.88: filled"]}, "charge_correction_eV": 0.54, "nearest_atoms": ["Hf 0.48 -0.28 -1.26", "Cr -0.51 0.29 1.25", "S 1.57 -0.91 0.90", "S -1.62 0.93 -0.89", "S 0.21 2.45 1.73", "S -2.01 -1.40 1.73", "S 2.17 1.34 -1.84", "S -0.07 -2.55 -1.83", "Hf -3.68 -0.11 0.34", "Hf -1.74 3.24 0.34", "Hf 1.84 -3.29 -0.21", "Hf 3.77 0.05 -0.21", "S -3.60 2.08 1.66", "S 3.63 -2.09 -1.60", "Hf -1.86 -3.25 0.00", "Hf 1.88 3.24 0.00"]}, {"charge": 0, "method": "HSE06", "net_spin_μB": 2, "structure": "One Hf lies 1.21 Å along the normal and 0.52 Å sideways from a site of Hf, with 4 S at 2.41 (×2), 2.45 and 2.50 Å, 1 Cr at 2.75 Å and 4 Hf at 3.47 (×2) and 3.99 (×2) Å. From it, that site's other neighbours are 2 S at 4.04 Å. One Cr lies 1.21 Å along the normal and 0.63 Å sideways from a site of Hf, with 4 S at 2.32 (×2), 2.44 and 2.49 Å and 3 Hf at 2.75 and 3.33 (×2) Å. The sheet bends by 0.3 Å across the cell.", "largest_moments_μB": ["Cr 3.24", "Hf -0.30"], "Bader_charges_e": ["Hf +1.94", "Cr +1.09"], "electrons_spread_over_the_cell": 1, "one_electron_levels_in_the_gap_eV": {"HSE06": ["0.05: up, filled, 61% on S, 32% on Cr, 7% on Hf", "1.27: down, filled, 51% on Hf, 27% on S, 22% on Cr"], "r²SCAN+rVV10 with spin–orbit coupling": ["0.26: filled", "0.49: filled", "0.85: filled"]}, "nearest_atoms": ["Hf 0.48 -0.28 -1.25", "Cr -0.52 0.30 1.25", "S 1.57 -0.91 0.91", "S -1.62 0.93 -0.89", "S 0.21 2.45 1.72", "S -2.01 -1.40 1.73", "S 2.17 1.33 -1.83", "S -0.07 -2.55 -1.83", "Hf -3.68 -0.11 0.33", "Hf -1.74 3.25 0.33", "Hf 1.84 -3.29 -0.20", "Hf 3.77 0.05 -0.20", "S -3.60 2.08 1.65", "S 3.63 -2.10 -1.59", "Hf 1.89 3.24 -0.01", "Hf -1.87 -3.26 0.00"], "next_states_found": [{"higher_by_eV": {"HSE06": 0.11}, "net_spin_μB": 2, "structure": "One Hf lies 1.27 Å along the normal and 0.45 Å sideways from a site of Hf, with 4 S at 2.44 (×2), 2.49 and 2.55 Å, 1 Cr at 2.59 Å and 4 Hf at 3.51 (×2), 3.79 and 3.84 Å. From it, that site's other neighbours are 2 S at 4.08 Å. One Cr lies 1.02 Å along the normal and 0.59 Å sideways from a site of Hf, with 4 S at 2.33 (×2), 2.43 and 2.46 Å and 4 Hf at 2.59, 3.29 (×2) and 3.74 Å. The sheet bends by 0.4 Å across the cell. Its moments are opposed (a broken-symmetry state), so this isn't a true gap between multiplets."}]}], "lowest_neutral_shapes_of_the_search": [{"method": "r²SCAN+rVV10, roughly, in the small cell", "above_the_lowest_eV": 0.0, "net_spin_μB": 2, "structure": "One Hf lies 1.25 Å along the normal and 0.47 Å sideways from a site of Hf, with 4 S at 2.43 (×2), 2.48 and 2.55 Å, 1 Cr at 2.50 Å and 4 Hf at 3.50 (×2), 3.79 and 3.81 Å. From it, that site's other neighbours are 2 S at 4.01 Å. One Cr lies 0.93 Å along the normal and 0.61 Å sideways from a site of Hf, with 4 S at 2.29 (×2), 2.39 and 2.44 Å and 5 Hf at 2.50, 3.25 (×2), 3.70 and 3.72 Å. The sheet bends by 0.2 Å across the cell."}, {"method": "r²SCAN+rVV10, roughly, in the small cell", "above_the_lowest_eV": 0.96, "net_spin_μB": 2, "structure": "One Hf lies 2.18 Å along the normal and 0.42 Å sideways from a site of Hf, with 3 S at 2.37, 2.44 and 2.46 Å, 1 Cr at 2.53 Å and 3 Hf at 3.66, 4.00 and 4.16 Å. From it, that site's other neighbours are 3 S at 4.01 (×2) and 4.63 Å. One Cr lies 0.27 Å along the normal and 0.19 Å sideways from a site of Hf, with 5 S at 2.40 (×2), 2.47 and 2.60 (×2) Å and 6 Hf at 2.53, 3.50 (×2), 3.57, 3.63 and 3.69 Å."}], "the_same_neutral_atoms_as_another_defect": {"lower_by_eV": {"HSE06": 1.76, "r²SCAN+rVV10": 1.56}, "method": "HSE06", "net_spin_μB": 4, "structure": "One Cr lies 1.01 Å beyond the sheet's outer plane of atoms, in line with a site of S on the sheet's far side along the normal, with 3 S at 2.37 (×2) and 2.39 Å and 3 Hf at 3.23 and 3.27 (×2) Å."}, "run_times": ["r²SCAN+rVV10 single point in our DFT code (36 atoms): 14 s on 4 vCPUs (AMD EPYC).", "r²SCAN+rVV10 rough relaxations of the search, up to eight in turn, in our DFT code, 20 runs (37 atoms): 76 to 1,678 s each on 4 vCPUs (AMD EPYC 9755).", "relaxations with a learned potential, and not DFT (37 atoms): 3 s on one shared H100.", "r²SCAN+rVV10 single point in our DFT code, 6 runs (108 to 109 atoms): 43 to 164 s each on 16 vCPUs (AMD EPYC, AMD EPYC 9755).", "r²SCAN+rVV10 relaxation in our DFT code, 9 runs (109 atoms): 217 to 444 s each on 16 vCPUs (AMD EPYC 9755, Intel Xeon 6975P-C, Intel Xeon Platinum 8488C).", "HSE06 single point in our DFT code (108 atoms): 17 s on one H200.", "HSE06 relaxation in our DFT code, 11 runs (109 atoms): 18 to 32 s each on one H100.", "r²SCAN+rVV10 search for a lower electronic state in our DFT code, 5 runs (109 atoms): 368 to 1,736 s each on 16 vCPUs (AMD EPYC 9755, Intel Xeon 6975P-C).", "HSE06 search for a lower electronic state in our DFT code, 5 runs (109 atoms): 45 to 129 s each on one H100.", "screened hybrid single point in our DFT code (108 atoms): 38 s on one H200.", "screened hybrid single point with a search for a lower electronic state in our DFT code, 4 runs (109 atoms): 70 to 147 s each on one H100.", "rev-vdW-DF2 single point in our DFT code (108 atoms): 30 s on 16 vCPUs (AMD EPYC).", "rev-vdW-DF2 relaxation with a search for a lower electronic state in our DFT code, 4 runs (109 atoms): 170 to 396 s each on 16 vCPUs (AMD EPYC 9755, Intel Xeon 6975P-C).", "r²SCAN+rVV10 spin–orbit single point in our DFT code (108 atoms): 22 s on one H100.", "r²SCAN+rVV10 spin–orbit single point with a search for a lower electronic state in our DFT code, 4 runs (109 atoms): 35 to 55 s each on one H100.", "r²SCAN+rVV10 single point in our DFT code (192 atoms): 13 s on one H200.", "r²SCAN+rVV10 relaxation in our DFT code, 4 runs (193 atoms): 21 to 30 s each on one H100."]}